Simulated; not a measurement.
{"formula": "Zr2CoIrBi2", "space_group": "Pm", "property": "Mössbauer parameters", "of": {"nucleus": "193Ir"}, "method": {"name": "r²SCAN", "program": "dft", "known_error": "These runs use's own PAW data, which differ from the ground state's."}, "notes": ["Spin–orbit coupling is left out, which can move the gradients at and beside Ir and Bi. In our tests it moved some heavy elements' by next to nothing, and Bi's in Bi₂Se₃ by over half.", "The remaining notes are on the crystal's structure and ground state.", "r²SCAN puts the magnetic metals Cr, Fe and Co too low in energy beside many of their compounds, so one that has been made can seem unstable, most of all where that element is among its competing phases.", "Without spin–orbit coupling, the gap in r²SCAN of a compound of Pb, Bi or Po can be far wider than the real one, as it is in PbTe and Bi₂Te₃.", "With spin–orbit coupling a gap in r²SCAN is usually too narrow, so it needn't be nearer the real one than the gap without."], "caution": "The crystal's structure or ground state is in some doubt; see the notes after the results.", "values": {"sites": {"Ir1": {"isomer_shift_mm_per_s": 0.34, "quadrupole_splitting_mm_per_s": 0.34, "Vzz_1e21_V_per_m2": 2.2, "asymmetry": 0.23, "Vzz_axis": "along its bonds to Bi and Zr"}, "Ir2": {"isomer_shift_mm_per_s": 0.39, "quadrupole_splitting_mm_per_s": 0.44, "Vzz_1e21_V_per_m2": 2.87, "asymmetry": 0.07, "Vzz_axis": "along its bonds to Bi and Zr"}, "Ir3": {"isomer_shift_mm_per_s": 0.41, "quadrupole_splitting_mm_per_s": -0.06, "Vzz_1e21_V_per_m2": -0.39, "asymmetry": 0.06, "Vzz_axis": "at 23° to its shortest bond (to Zr)"}, "Ir4": {"isomer_shift_mm_per_s": 0.39, "quadrupole_splitting_mm_per_s": 0.14, "Vzz_1e21_V_per_m2": 0.82, "asymmetry": 0.64, "Vzz_axis": "at 79° to its shortest bond (to Zr)"}}, "mean_isomer_shift_mm_per_s": 0.38}, "structure": {"cell": {"a": 7.75, "b": 4.468, "c": 14.82, "beta": 99.89}, "sites": [["Zr", "1a", 0, 0, 0], ["Zr", "1a", 0.2449, 0, 0.7489], ["Zr", "1a", 0.4934, 0, 0.4922], ["Zr", "1a", 0.7517, 0, 0.2504], ["Zr", "1b", 0.2468, 0.5, 0.2509], ["Zr", "1b", 0.4946, 0.5, 0.9998], ["Zr", "1b", 0.7474, 0.5, 0.7481], ["Zr", "1b", 0.9971, 0.5, 0.492], ["Co", "1a", 0.0617, 0, 0.188], ["Co", "1a", 0.308, 0, 0.9374], ["Co", "1a", 0.8102, 0, 0.4324], ["Co", "1b", 0.3079, 0.5, 0.432], ["Ir", "1a", 0.5576, 0, 0.6834], ["Ir", "1b", 0.0587, 0.5, 0.6838], ["Ir", "1b", 0.5606, 0.5, 0.1872], ["Ir", "1b", 0.8104, 0.5, 0.9373], ["Bi", "1a", 0.1224, 0, 0.3718], ["Bi", "1a", 0.3618, 0, 0.1217], ["Bi", "1a", 0.6111, 0, 0.8751], ["Bi", "1a", 0.8684, 0, 0.614], ["Bi", "1b", 0.1324, 0.5, 0.8766], ["Bi", "1b", 0.3688, 0.5, 0.6146], ["Bi", "1b", 0.6246, 0.5, 0.3776], ["Bi", "1b", 0.8848, 0.5, 0.1286]], "relaxed_in": "r²SCAN", "starting_structure": "a calculated one from the Open Quantum Materials Database"}, "ground_state": {"method": "r²SCAN", "program": "dft", "energy_above_hull_meV_per_atom": 15, "magnetic_order": "none"}, "notes_on_the_results": {"notes": ["The parameters are for atoms at rest. Velocities are for the γ ray of 73 keV. The splitting has the sign of eQVzz, for the ground level's tabulated quadrupole moment Q of +751 mb (Stone, IAEA, INDC(NDS)-0833, 2021). A site's number counts its element's sites in the structure's order.", "By Löwdin's projections in the DFT code, Ir1's d orbitals hold 8.17 electrons, and dxy + dx²−y² − (dxz + dyz)/2 − dz² is +0.02, with z along the axis of Vzz; Ir2's d orbitals hold 8.17 electrons, and dxy + dx²−y² − (dxz + dyz)/2 − dz² is +0.02, with z along the axis of Vzz; Ir4's d orbitals hold 8.17 electrons, and dxy + dx²−y² − (dxz + dyz)/2 − dz² is −0.01, with z along the axis of Vzz. These counts move charge from anions to cations, so they compare only between sites with like neighbours, and to about 0.03 electron. A positive imbalance makes Vzz more positive, but uneven p orbitals, which aren't counted, often outweigh it.", "The isomer shift is against Ir metal, from the density at the nucleus by a straight line that is fitted to the measured shifts of 7 sites. So few sites make the known error itself unsure, and five of them are complex ions, which we calculated in salts of our own choice.", "The remaining notes are on the crystal's structure and ground state.", "The ground state's band edges weren't searched for again with spin–orbit coupling, so its gap with that may be too wide."]}, "run_times": {"this_property": ["r²SCAN single point with electric field gradients (24 atoms, 84 k-points): 3.5 min on 4 vCPUs (Intel Xeon).", "r²SCAN single point (24 atoms, 84 k-points): 66 s on 16 vCPUs (AMD EPYC).", "Together these used 31 vCPU-minutes."]}}